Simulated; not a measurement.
{"formula": "BaSrCuSi3", "space_group": "Fmmm", "property": "Bader charges", "method": {"name": "r²SCAN, with Bader's analysis of the density", "program": "our DFT code", "known_error": "In our tests on over 100 crystals, our DFT code's and VASP's mean charges of an element differed by 0.01 e in the median, and by about 0.3 e at most, in perchlorates, where our DFT code's match a calculation with all the electrons."}, "notes": ["A Bader charge is not an oxidation state: in a salt it's usually smaller, and in an alloy it also counts how the atoms share the space.", "Our own script averages the atoms' charges, and gives any maximum of the density on a bond between two like atoms of a non-metal or metalloid to those atoms.", "Electrons between the atoms, as in an electride, count as an atom's unless the density has a maximum there."], "structure": {"cell": {"a": 8.305, "b": 9.745, "c": 14.239}, "sites": [["Ba", "8h", 0, 0.2459, 0], ["Sr", "8f", 0.25, 0.25, 0.25], ["Cu", "8i", 0, 0, 0.3326], ["Si", "8i", 0, 0, 0.1691], ["Si", "16n", 0.2484, 0, 0.4148]], "relaxed_in": "r²SCAN", "starting_structure": "a calculated one from the Open Quantum Materials Database"}, "values": {"mean_charges_e": {"Ba": 1.2, "Sr": 1.4, "Cu": -0.46, "Si": -0.71}, "mean_basin_volumes_Å3": {"Ba": 26.5, "Sr": 20.3, "Cu": 20.5, "Si": 25.6}}, "ground_state": {"method": "r²SCAN", "program": "our DFT code", "energy_above_hull_meV_per_atom": 4, "magnetic_order": "none"}, "run_times": {"this_property": ["Our DFT code, r²SCAN single point with Bader charges (12 atoms, 300 k-points): 39 s on 4 vCPUs (AMD EPYC)."]}}